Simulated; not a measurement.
{"film": "amorphous In–Ga–Zn oxide (In:Ga:Zn = 5:1:3)", "defect": "an oxygen vacancy", "method": "Plane-wave PAW DFT in VASP 6.6.1, with the potentials In_d, Ga_d_GW, Zn, O and H, at 450 eV, in a periodic amorphous cell of about 72 metal atoms, made self-consistent at the one k-point (¼, ¼, ¼). Each run begins with a rough one in PBEsol, which in a charged cell gives a BRMIX warning, as it starts from neutral atoms. Every run is a single point at a structure that r²SCAN relaxed in our DFT code, in a cell that a learned potential had quenched. A defect's structure is a minimum from a search about one site. It needn't be the lowest there, nor its charge the stable one. The cell has one defect for about 100 O, and a uniform background cancels any charge. Its O are matched to the perfect film's by the least movement, which also names any vacant site, and a distance from the defect is from the nearest of that site and its H. r²SCAN and LAK are meta-GGAs, and HSE06 is a screened hybrid. A quadrupole coupling, as NMR sees it, is C_Q = eQV_zz/h, where V_zz is the largest principal value in size of the electric field gradient at the nucleus, with the atoms at rest and no spin. η is that tensor's asymmetry, from 0 to 1, and near 1 the sign of C_Q means little. Q is 2.85783 for ²H, −25.58 for ¹⁷O, 772 for ¹¹⁵In, 107 for ⁷¹Ga and 122 for ⁶⁷Zn, in mb (Pyykkö, Mol. Phys. 116, 1328, 2018), the last good to 8%. The cores are frozen, so their polarisation is left out. The atoms described are any H, any hydroxyl's O, the nearest metal to any H on metal and, where electrons are trapped, the nearby metal or pair of metals whose spheres gain most s electrons in r²SCAN. Beside an H, those must also match the metals that hold the electrons in our DFT code. If that leaves no O or no metal, the most changed one is added, which is that within 4 Å whose 1s level the defect moves most, up or down. In, Ga and Zn count as bonded to O within 2.65, 2.35 and 2.5 Å, and to H within 2.45, 2.2 and 2.25, and H to O within 1.3.", "film's_making": "The film is modelled by 6 cubic, periodic and stoichiometric cells of 168 atoms, with no surface and no hydrogen of their own. A learned potential cooled each from a melt, at 10 K/ps from 1,900 to 700 K, at no pressure. 2 more of this film's cells were dropped for beginning to crystallise. r²SCAN relaxed the cells to zero pressure, though a cube keeps a shear stress of about 1 GPa, and aged them: it put a vacancy (neutral, and +2) or a proton at each O, or a hydride beside each metal atom, relaxed, undid that and relaxed again, and kept any form that was over 0.04 eV lower with no O–O or metal–metal bond. A wider search can still find lower ones. A sputtered or ALD film isn't made so, and its structure may differ.", "known_errors": "Against PySCF's r²SCAN with all electrons in 11 small molecules, the gradients at In, Ga and Zn were on average 10 to 12% too small with the usual potentials, and 2 to 4% with semicore ones, which free the next s and p shells. With either they were about 4% too small at O, and 3% too large at H. In four cells of amorphous InGaZnO₄, semicore potentials raised In's by 10%, Ga's by 9% and Zn's by 4%. No value here is corrected for that. In five defects' cells with the usual potentials, a cutoff of 600 eV or four k-points moved an element's in r²SCAN by under 1% on average. No larger cell was tried, and no second code has repeated a film.", "lab_check": "Against seven measured couplings of Zn, Ga and O in crystalline oxides and hydroxides, r²SCAN's median miss was 20%, which misses our bar of 15%, LAK's 20% and HSE06's 18%. r²SCAN's were 20 to 26% too small at three Ga, 43% at the one Zn, and up to 17% too large at three O. With semicore potentials, which we tried afterwards, its median miss was 18%. We found none at In or H, or in a film.", "series": "Quadrupole couplings: oxygen vacancies in amorphous In–Ga–Zn oxide (In:Ga:Zn = 5:1:3)", "cell": {"name": "cell 5, site 82", "atoms_with_no_defect": "In40 Ga8 Zn24 O96", "side_Å": 12.97, "film's_density_g/cm³": 6.31}, "charge": "0", "metals_about_the_vacant_site_in_the_perfect_film": "In4", "atoms_within_4_Å_of_the_defect_or_described_below,_by_their_numbers_in_this_cell,_xyz_in_Å": "the vacant site: 0.00 0.00 0.00; In 32: -0.01 -0.50 1.78; In 24: 1.29 1.27 -0.46; In 27: 0.09 -1.64 -0.94; O 152: -0.56 2.63 -0.71; O 100: 0.05 -2.59 1.03; O 117: -0.51 1.79 2.29; O 145: 1.06 0.66 -2.71; O 165: 2.29 -0.42 1.95; O 114: -2.01 -2.22 -0.69; O 146: -2.08 -1.32 2.02; O 125: -3.08 0.66 -1.20; O 102: 2.17 -2.02 -1.63; O 155: 3.33 0.59 -0.37; O 118: 1.88 2.86 1.01; In 3: -1.79 2.14 -2.33; O 73: -0.17 -2.20 -2.97; In 6: -1.66 3.15 1.06; Ga 41: -3.42 -1.11 -1.04; O 93: 0.26 -0.59 3.85; Zn 59: 2.65 -0.56 -2.90; Zn 50: -0.15 -0.44 -3.95", "about_this_form": ["In r²SCAN this form's highest filled level lies 0.3 to 0.7 eV under the conduction edge. "], "nuclei": [{"nucleus": "¹⁷O of atom 125", "is": "the most changed O within 4 Å", "neighbours_(and_how_many_O_each_metal_has)": "Ga at 1.81 Å (4 O), In at 2.10 Å (6 O), In at 2.27 Å (5 O)", "from_the_defect_Å": 3.37, "in_the_perfect_film": "Ga at 1.85 Å (4 O), In at 2.15 Å (6 O), In at 2.20 Å (5 O)", "moved_from_there_Å": 0.31, "in_the_perfect_film_in_r²SCAN": {"C_Q_MHz": 4.33, "η": 0.51}, "C_Q_MHz": {"r²SCAN": 5.65, "LAK": 5.31, "HSE06": 5.86}, "η": {"r²SCAN": 0.58, "LAK": 0.59, "HSE06": 0.58}}, {"nucleus": "¹¹⁵In of atom 27", "is": "a metal with a share of the trapped electrons", "neighbours": "O at 2.11, 2.19, 2.20 and 2.22 Å; nearest metal In at 2.96 Å", "from_the_defect_Å": 1.9, "in_the_perfect_film": "O at 2.09, 2.11, 2.16, 2.16, 2.23 and 2.42 Å; nearest metal In at 3.07 Å", "moved_from_there_Å": 0.3, "s_electrons_gained_in_r²SCAN": 0.07, "in_the_perfect_film_in_r²SCAN": {"C_Q_MHz": -231, "η": 0.66}, "C_Q_MHz": {"r²SCAN": 247, "LAK": 237, "HSE06": 256}, "η": {"r²SCAN": 0.72, "LAK": 0.76, "HSE06": 0.72}}, {"nucleus": "¹¹⁵In of atom 24", "is": "a metal with a share of the trapped electrons", "neighbours": "O at 2.16, 2.24, 2.28, 2.31 and 2.34 Å; nearest metal In at 3.15 Å", "from_the_defect_Å": 1.87, "in_the_perfect_film": "O at 2.11, 2.13, 2.17, 2.20, 2.23 and 2.34 Å; nearest metal In at 3.12 Å", "moved_from_there_Å": 0.3, "s_electrons_gained_in_r²SCAN": 0.06, "in_the_perfect_film_in_r²SCAN": {"C_Q_MHz": -114, "η": 0.3}, "C_Q_MHz": {"r²SCAN": 119, "LAK": 124, "HSE06": 126}, "η": {"r²SCAN": 0.64, "LAK": 0.75, "HSE06": 0.67}}], "other_atoms_within_4_Å": {"columns": "the atom (and its neighbours), its distance from the defect in Å, C_Q in MHz in the perfect film in r²SCAN, the same here in r²SCAN, LAK and HSE06, and η here in r²SCAN", "rows": ["In 32 (5 O, was 6 O) 1.85 -225 -234 -241 -249 0.59", "O 152 (In4) 2.78 3.71 2.30 2.16 2.49 0.40", "O 100 (In4) 2.78 -2.30 -2.70 -2.47 -2.78 0.85", "O 117 (In4) 2.95 3.78 3.34 3.21 3.50 0.29", "O 145 (In2Zn2) 2.99 2.91 2.33 2.20 2.46 0.38", "O 165 (InGaZn) 3.04 -4.99 -4.85 -4.55 -5.10 0.83", "O 114 (In2Ga) 3.07 5.27 4.67 4.45 4.83 0.36", "O 146 (In3) 3.19 4.07 5.18 4.73 5.47 0.39", "O 102 (In2Zn2) 3.38 -1.52 -1.33 -1.27 -1.38 0.93", "O 155 (In2Ga) 3.40 4.71 4.60 4.26 4.81 0.28", "O 118 (In4) 3.57 3.94 3.52 -3.24 3.70 0.98", "In 3 (5 O, was 4 O) 3.64 194 198 198 209 0.94", "O 73 (In3Zn) 3.69 1.23 1.06 0.93 1.10 0.81", "In 6 (5 O) 3.72 232 -300 -297 -319 0.49", "Ga 41 (4 O) 3.74 -13.2 -15.6 -15.7 -16.5 0.64", "O 93 (In2Zn) 3.90 3.39 3.85 3.54 4.13 0.31", "Zn 59 (4 O) 3.96 17.8 18.4 18.8 18.7 0.86", "Zn 50 (4 O) 3.97 10.1 15.3 15.4 15.5 0.29"]}, "run_times": ["r²SCAN ground state, with core levels and field gradients, in VASP, 2 runs (167 to 168 atoms): 703 to 848 s each on 16 vCPUs (AMD EPYC, Intel Xeon).", "LAK ground state, with core levels and field gradients, in VASP (167 atoms): 554 s on 16 vCPUs (Intel Xeon).", "HSE06 ground state, with core levels and field gradients, in VASP (167 atoms): 2,384 s on 16 vCPUs (AMD EPYC)."]}